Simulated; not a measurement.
{"material": "amorphous P₀.₆Sc₀.₄O₂.₁ on GaN", "family": "amorphous insulators on GaN and silicon carbide", "design": {"channel": "GaN", "host": "P", "guest": "Sc", "share": 0.4, "nitrogen": 0}, "what": "one cell of amorphous P₀.₆Sc₀.₄O₂.₁", "formula": "Sc14O76P22", "method": "Quenched from the melt with the learned potential PET-MAD, which also gave the vibrations, and relaxed with its cell in r²SCAN (our DFT code). The gap with vibrations is from one snapshot, so its difference from the gap at rest is noisy. A gap is at Γ. It passes over one filled level for every 20 anions, and up to as many empty ones that are spread over fewer than ten atoms. The optical permittivity is from r²SCAN in VASP.", "check_against_measurements": {"summary": "Barriers for holes were compared with 18 photoemission values from three groups, mostly of simple oxides on GaN. A change of insulator within one group's values was 0.63 eV off, against 1.03 eV for predicting no change, but among the metal oxides alone it was hardly better than predicting no change. Barriers for electrons failed the same check (1.6 eV off, no better than no change), and oxynitrides, the interface's own dipole and the other properties are unchecked.", "properties": {"barrier for holes": {"bar": "missed, with an error in a change of 0.63 eV, where 0.5 was allowed and predicting no change gives 1.03", "least_change_taken_as_resolved": "0.65 eV"}}, "failed": {"barrier for electrons": "an error in a change of 1.63 eV, against a bar of 0.50 and 1.60 for predicting no change"}}, "known_limit": "Against 12 measured cases on GaN and SiC, ten of this method's conduction edges were within about 0.8 eV, as often high as low. MgO's was about 3 eV too low, and that of an oxide of Al and Ti 1.5 eV too high. So a change in the barrier for electrons between insulators was no better than predicting none.", "caveats": ["By our own rule, a cell is partly crystallised if its cations' strongest Bragg peak is over half a perfect crystal's. Glassy ones have 0.15 to 0.4 of it, and some lie between.", "The hybrid's gaps of these glasses can miss those of real films by about 2 eV either way. Silica's is 9.9 eV against a measured 8.9 (Afanas'ev and Stesmans, 2000), and MgO's barriers on GaN are 2.3 eV for holes and 0.1 for electrons, against a measured 1.2 and 2.8 (Supardan and colleagues, 2019)."], "quench_ps": 14.7, "partly_crystallised": false, "density_g_cm3": 2.595, "optical_permittivity_zz": 2.646, "gap_ev": {"r2scan": 4.927, "hse06": 6.384, "dielectric_dependent_pbe0": 8.664, "dielectric_dependent_pbe0_with_vibrations": 8.296}, "cations": {"P": {"anions_around": 4.0, "median_bond_angstrom": 1.529}, "Sc": {"anions_around": 5.786, "median_bond_angstrom": 2.106}}, "largest_force_left_ev_angstrom": 0.047, "structure_from_learned_potential": {"lattice_angstrom": [[11.789, 0.0, 0.0], [0.0, 11.789, 0.0], [0.0, 0.0, 11.789]], "sites_fractional": [["O", 0.3196, 0.2016, 0.0529], ["O", 0.8524, 0.3482, 0.4923], ["O", 0.0124, 0.9411, 0.4267], ["O", 0.5045, 0.7009, 0.8422], ["P", 0.1364, 0.7857, 0.8998], ["P", 0.6182, 0.1316, 0.3939], ["P", 0.9787, 0.9017, 0.3067], ["Sc", 0.9252, 0.7951, 0.7884], ["O", 0.6243, 0.2803, 0.7623], ["O", 0.5155, 0.0515, 0.4353], ["O", 0.3187, 0.1038, 0.8606], ["Sc", 0.3192, 0.0859, 0.6888], ["O", 0.7669, 0.4557, 0.7294], ["O", 0.8479, 0.1562, 0.8236], ["O", 0.8766, 0.105, 0.6212], ["Sc", 0.8894, 0.1865, 0.4671], ["P", 0.1945, 0.547, 0.4809], ["O", 0.6315, 0.6989, 0.4681], ["O", 0.2286, 0.0089, 0.0316], ["P", 0.4922, 0.3506, 0.3678], ["O", 0.7717, 0.6548, 0.3174], ["P", 0.7161, 0.5361, 0.0253], ["O", 0.3703, 0.113, 0.2876], ["P", 0.4495, 0.608, 0.7664], ["O", 0.1671, 0.5113, 0.9874], ["O", 0.3681, 0.938, 0.6217], ["P", 0.7517, 0.668, 0.4446], ["O", 0.4926, 0.3312, 0.2406], ["O", 0.7063, 0.8523, 0.1079], ["O", 0.0318, 0.8126, 0.6628], ["O", 0.0417, 0.8665, 0.9343], ["O", 0.4028, 0.596, 0.3107], ["O", 0.3193, 0.1248, 0.4959], ["P", 0.0431, 0.2498, 0.2233], ["O", 0.3136, 0.5581, 0.5228], ["O", 0.0584, 0.2013, 0.5356], ["O", 0.2637, 0.6287, 0.1557], ["O", 0.9469, 0.5203, 0.3966], ["O", 0.8576, 0.9466, 0.2848], ["Sc", 0.6262, 0.7402, 0.9495], ["Sc", 0.3307, 0.2698, 0.2084], ["Sc", 0.0117, 0.7828, 0.5041], ["O", 0.2842, 0.4346, 0.2162], ["O", 0.667, 0.4178, 0.0032], ["O", 0.8987, 0.756, 0.1149], ["O", 0.0479, 0.1563, 0.1349], ["O", 0.723, 0.117, 0.4635], ["O", 0.2289, 0.8338, 0.8266], ["Sc", 0.4811, 0.6112, 0.4844], ["O", 0.5718, 0.2527, 0.4214], ["Sc", 0.6317, 0.4384, 0.8325], ["P", 0.8179, 0.0662, 0.7258], ["O", 0.6452, 0.0708, 0.0479], ["O", 0.0295, 0.2402, 0.7466], ["O", 0.713, 0.5882, 0.9017], ["O", 0.8423, 0.7406, 0.5015], ["O", 0.1611, 0.2521, 0.29], ["Sc", 0.1892, 0.7228, 0.6884], ["P", 0.8805, 0.4738, 0.4951], ["O", 0.2176, 0.8186, 0.5361], ["Sc", 0.0573, 0.0064, 0.0574], ["P", 0.5589, 0.0255, 0.9668], ["O", 0.8012, 0.7968, 0.9305], ["P", 0.3181, 0.089, 0.9884], ["O", 0.8389, 0.5253, 0.0756], ["O", 0.4233, 0.7719, 0.4995], ["O", 0.0527, 0.598, 0.1296], ["Sc", 0.9909, 0.4497, 0.0072], ["O", 0.0218, 0.3627, 0.1629], ["O", 0.1507, 0.4262, 0.4882], ["O", 0.3682, 0.3241, 0.4036], ["Sc", 0.7423, 0.0072, 0.1749], ["P", 0.3832, 0.0624, 0.4029], ["O", 0.223, 0.2469, 0.6491], ["O", 0.9385, 0.4959, 0.616], ["P", 0.1649, 0.6097, 0.068], ["O", 0.6842, 0.08, 0.715], ["O", 0.3231, 0.634, 0.749], ["O", 0.0779, 0.6894, 0.8335], ["P", 0.9724, 0.1956, 0.8622], ["P", 0.5835, 0.1621, 0.7512], ["O", 0.1924, 0.5788, 0.3468], ["P", 0.8255, 0.8386, 0.0516], ["P", 0.338, 0.8614, 0.5221], ["P", 0.8745, 0.5255, 0.7372], ["O", 0.9861, 0.7684, 0.3207], ["O", 0.9523, 0.2198, 0.3128], ["O", 0.4855, 0.1428, 0.674], ["O", 0.5787, 0.9113, 0.9168], ["P", 0.2961, 0.5529, 0.2621], ["O", 0.8408, 0.9481, 0.7619], ["O", 0.0599, 0.9348, 0.2128], ["Sc", 0.2143, 0.275, 0.4631], ["O", 0.5389, 0.4546, 0.4212], ["O", 0.4374, 0.0286, 0.0225], ["O", 0.6451, 0.6249, 0.0875], ["O", 0.1858, 0.7302, 0.0122], ["P", 0.1095, 0.1812, 0.6548], ["O", 0.3403, 0.9376, 0.4056], ["O", 0.957, 0.2935, 0.9401], ["O", 0.6375, 0.1078, 0.2706], ["O", 0.7648, 0.5411, 0.4998], ["O", 0.1398, 0.0611, 0.6839], ["O", 0.9501, 0.4921, 0.8361], ["O", 0.8558, 0.653, 0.7316], ["Sc", 0.9143, 0.6329, 0.235], ["O", 0.5494, 0.121, 0.8732], ["O", 0.5116, 0.5996, 0.6523], ["O", 0.0361, 0.0964, 0.9046], ["O", 0.8737, 0.962, 0.0554], ["O", 0.1142, 0.6299, 0.5407], ["O", 0.4726, 0.4938, 0.8272]]}, "structure_after_r2scan": {"lattice_angstrom": [[11.631, -0.167, -0.113], [-0.167, 11.913, -0.145], [-0.113, -0.145, 11.676]], "sites_fractional": [["O", 0.309, 0.2139, 0.05], ["O", 0.842, 0.3522, 0.487], ["O", 0.0318, 0.9478, 0.4233], ["O", 0.497, 0.6782, 0.8595], ["P", 0.1312, 0.7825, 0.8993], ["P", 0.6171, 0.1377, 0.3832], ["P", 0.9887, 0.9079, 0.3036], ["Sc", 0.9156, 0.7917, 0.7787], ["O", 0.6247, 0.2447, 0.8299], ["O", 0.5117, 0.0639, 0.4302], ["O", 0.3209, 0.1157, 0.8561], ["Sc", 0.322, 0.0982, 0.6837], ["O", 0.7578, 0.4421, 0.7323], ["O", 0.8517, 0.1469, 0.8156], ["O", 0.885, 0.0962, 0.6103], ["Sc", 0.8881, 0.194, 0.4641], ["P", 0.1959, 0.5532, 0.476], ["O", 0.6396, 0.7085, 0.4795], ["O", 0.2347, 0.0138, 0.0245], ["P", 0.4989, 0.358, 0.3664], ["O", 0.7734, 0.6599, 0.324], ["P", 0.7115, 0.5267, 0.039], ["O", 0.3613, 0.1154, 0.2821], ["P", 0.4461, 0.5942, 0.7676], ["O", 0.1606, 0.5178, 0.985], ["O", 0.3731, 0.9501, 0.6205], ["P", 0.7588, 0.6745, 0.453], ["O", 0.4945, 0.341, 0.2373], ["O", 0.7131, 0.8483, 0.1163], ["O", 0.0354, 0.8098, 0.666], ["O", 0.039, 0.8674, 0.9245], ["O", 0.4104, 0.605, 0.3098], ["O", 0.3155, 0.1304, 0.493], ["P", 0.0418, 0.2497, 0.2213], ["O", 0.3165, 0.5687, 0.5215], ["O", 0.058, 0.2134, 0.5333], ["O", 0.27, 0.6335, 0.1516], ["O", 0.9457, 0.5212, 0.3988], ["O", 0.868, 0.9564, 0.2836], ["Sc", 0.6176, 0.7266, 0.969], ["Sc", 0.3293, 0.2772, 0.2088], ["Sc", 0.0277, 0.7939, 0.5021], ["O", 0.2848, 0.4416, 0.2164], ["O", 0.6594, 0.4087, 0.0197], ["O", 0.9028, 0.7518, 0.1037], ["O", 0.0452, 0.1542, 0.1335], ["O", 0.7241, 0.1206, 0.4522], ["O", 0.2324, 0.8236, 0.8325], ["Sc", 0.4861, 0.6216, 0.4855], ["O", 0.5818, 0.261, 0.4115], ["Sc", 0.6285, 0.4189, 0.8442], ["P", 0.8189, 0.0611, 0.7119], ["O", 0.6575, 0.0572, 0.027], ["O", 0.0314, 0.2436, 0.7467], ["O", 0.707, 0.5738, 0.9146], ["O", 0.8548, 0.7457, 0.5104], ["O", 0.1612, 0.2554, 0.2907], ["Sc", 0.1914, 0.714, 0.6917], ["P", 0.8771, 0.476, 0.4958], ["O", 0.2218, 0.819, 0.5397], ["Sc", 0.0618, 0.007, 0.0516], ["P", 0.5523, 0.0062, 0.9684], ["O", 0.7884, 0.7959, 0.9271], ["P", 0.3188, 0.1022, 0.9845], ["O", 0.8375, 0.52, 0.0883], ["O", 0.4289, 0.7835, 0.4977], ["O", 0.0549, 0.595, 0.1401], ["Sc", 0.9876, 0.4459, 0.0113], ["O", 0.0233, 0.3602, 0.1613], ["O", 0.154, 0.432, 0.4789], ["O", 0.3745, 0.3264, 0.4025], ["Sc", 0.7483, 0.0089, 0.1711], ["P", 0.3769, 0.0677, 0.398], ["O", 0.2269, 0.2568, 0.6501], ["O", 0.9349, 0.4912, 0.6218], ["P", 0.1613, 0.6138, 0.0703], ["O", 0.6883, 0.0916, 0.6911], ["O", 0.317, 0.6154, 0.7527], ["O", 0.0718, 0.6847, 0.8315], ["P", 0.9746, 0.1939, 0.8599], ["P", 0.5859, 0.1439, 0.7604], ["O", 0.196, 0.5886, 0.3432], ["P", 0.8269, 0.8358, 0.0488], ["P", 0.3419, 0.8687, 0.522], ["P", 0.866, 0.5174, 0.7413], ["O", 0.9864, 0.7761, 0.318], ["O", 0.9484, 0.2221, 0.3089], ["O", 0.4897, 0.1607, 0.6767], ["O", 0.5369, 0.8819, 0.9668], ["P", 0.3004, 0.5605, 0.2599], ["O", 0.8286, 0.9426, 0.7469], ["O", 0.0687, 0.9347, 0.2066], ["Sc", 0.2176, 0.2822, 0.4635], ["O", 0.5445, 0.4622, 0.4249], ["O", 0.4454, 0.0628, 0.0225], ["O", 0.644, 0.6153, 0.1038], ["O", 0.1709, 0.735, 0.0194], ["P", 0.1112, 0.1898, 0.6524], ["O", 0.336, 0.942, 0.4042], ["O", 0.9533, 0.2895, 0.9399], ["O", 0.6315, 0.1071, 0.2587], ["O", 0.7657, 0.5484, 0.5047], ["O", 0.14, 0.0705, 0.6751], ["O", 0.9421, 0.4884, 0.8426], ["O", 0.8442, 0.6424, 0.7364], ["Sc", 0.9105, 0.6374, 0.2334], ["O", 0.5503, 0.0417, 0.8377], ["O", 0.5086, 0.6085, 0.655], ["O", 0.0428, 0.0996, 0.9012], ["O", 0.8778, 0.9581, 0.0518], ["O", 0.1139, 0.6316, 0.5372], ["O", 0.4726, 0.475, 0.8103]]}, "run_times": ["r²SCAN and HSE06 on the channel's crystal in our DFT code (4 atoms): 11 s on 16 vCPUs (Intel Xeon).", "melt, quench and vibrations of the glass with PET-MAD, 6 runs (112 atoms): 1,567 to 2,233 s each on 4 vCPUs (AMD EPYC, Intel Xeon).", "r²SCAN relaxation of the glass in our DFT code, 6 runs (112 atoms): 344 to 1,344 s each on 16 vCPUs (Intel Xeon).", "levels of the glass in our DFT code, once with HSE06 and twice with dielectric-dependent PBE0, 6 runs (112 atoms): 433 to 582 s each on 16 vCPUs (Intel Xeon).", "melt and quench of the insulator on the channel with PET-MAD, 10 runs (295 atoms): 1,444 to 1,833 s each on 16 vCPUs (AMD EPYC).", "r²SCAN relaxation of the stack in our DFT code, 10 runs (385 atoms): 438 to 1,100 s each on 16 vCPUs (Intel Xeon)."]}